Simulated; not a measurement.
{"formula": "Mg2MnPd8", "space_group": "C2/m", "property": "electric field gradients and quadrupole couplings", "method": {"name": "r²SCAN", "program": "our DFT code", "known_error": "In our tests on 74 crystals, none a known magnet or with a U, 83 quadrupole couplings lay typically 10% from the measured ones, but small ones can be far off, and in four salts with nearly degenerate d orbitals Fe's Mössbauer splittings were mostly 1.6 to 3 times too large."}, "notes": ["The gradients are for atoms at rest. Vzz is the tensor's principal value of largest size. A coupling is the size of eQVzz/h, for the isotope's tabulated quadrupole moment Q (Stone, IAEA, INDC(NDS)-0833, 2021). A site's number counts its element's sites in the structure's order.", "The gradients are those of the magnetic state, whose order, uneven filling of the orbitals or slight distortion can give a site a gradient or an asymmetry that the structure's symmetry forbids. Where it makes a site's atoms differ, the largest is given. An NQR line leaves out the hyperfine field of that order, which would split it.", "The remaining notes are on the crystal's structure and ground state.", "r²SCAN can give a metal moments that are too large, or that the real one lacks, and can choose the wrong order."], "caution": "Some of these results are doubtful; see the notes after them.", "values": {"sites": {"Mg": {"Vzz_1e21_V_per_m2": -0.39, "asymmetry": 0.18, "isotope": "25Mg", "quadrupole_coupling_size_MHz": 1.86, "highest_NQR_line_MHz": 0.555}, "Mn": {"Vzz_1e21_V_per_m2": 0.51, "asymmetry": 0.47, "Vzz_axis": "along b", "isotope": "55Mn", "quadrupole_coupling_size_MHz": 4.11, "highest_NQR_line_MHz": 1.19}, "Pd1": {"Vzz_1e21_V_per_m2": 3.32, "asymmetry": 0.29, "isotope": "105Pd", "quadrupole_coupling_size_MHz": 53.0, "highest_NQR_line_MHz": 15.6}, "Pd2": {"Vzz_1e21_V_per_m2": 2.81, "asymmetry": 0.33, "isotope": "105Pd", "quadrupole_coupling_size_MHz": 44.9, "highest_NQR_line_MHz": 13.2}, "Pd3": {"Vzz_1e21_V_per_m2": -4.21, "asymmetry": 0.86, "isotope": "105Pd", "quadrupole_coupling_size_MHz": 67.2, "highest_NQR_line_MHz": 18.2}, "Pd4": {"Vzz_1e21_V_per_m2": 2.26, "asymmetry": 0.59, "isotope": "105Pd", "quadrupole_coupling_size_MHz": 36.0, "highest_NQR_line_MHz": 10.2}}}, "structure": {"cell": {"a": 13.966, "b": 4.008, "c": 6.209, "beta": 106.37}, "sites": [["Mg", "4i", 0.2768, 0, 0.3475], ["Mn", "2a", 0, 0, 0], ["Pd", "4i", 0.0946, 0, 0.4544], ["Pd", "4i", 0.1782, 0, 0.9115], ["Pd", "4i", 0.3598, 0, 0.8134], ["Pd", "4i", 0.4583, 0, 0.2725]], "relaxed_in": "r²SCAN", "starting_structure": "a calculated one from the Alexandria database"}, "ground_state": {"method": "r²SCAN", "program": "our DFT code", "energy_above_hull_meV_per_atom": 22, "magnetic_order": "antiferromagnetic"}, "notes_on_the_results": {"notes": ["By Löwdin's projections, Mn's d orbitals hold 5.39 electrons, and dxy + dx²−y² − (dxz + dyz)/2 − dz² is 0.00, with z along the axis of Vzz. These counts move charge from anions to cations, so they compare only between sites with like neighbours, and to about 0.03 electron. A positive imbalance makes Vzz more positive, but uneven p orbitals, which aren't counted, often outweigh it.", "The gradient at Pd1, Pd2, Pd3 and Pd4 is what is left of large parts that cancel. In our repeats of gradients over 0.3 × 10²¹ V/m² that passed our other checks, our DFT code's and VASP's sizes differed by over a quarter at 3 of 36 sites of Pd and 12 of 55 of Pt.", "At Mg, Pd1, Pd2, Pd3 and Pd4, a coarser mesh of k-points may change the gradient by up to a quarter, or by 0.04 × 10²¹ V/m² where it is small.", "Where the asymmetry is near 1, Vzz's sign and axis say little."]}, "run_times": {"this_property": ["Our DFT code, r²SCAN single point with electric field gradients, 2 runs (22 atoms, spin-polarised): 78 s (288 k-points) and 2.2 min (640 k-points) on 16 vCPUs (AMD EPYC).", "Our DFT code, r²SCAN single point (22 atoms, 288 k-points, spin-polarised): 2.0 min on 16 vCPUs (AMD EPYC).", "Together these used 89 vCPU-minutes."]}}